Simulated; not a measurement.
{"formula": "Rb2YbMgAs2", "space_group": "P-4m2", "property": "spin–orbit splittings at the band edges", "method": {"name": "r²SCAN with spin–orbit coupling", "program": "dft", "known_error": "In our tests on 11 semiconductors with no atom heavier than tellurium, r²SCAN's split-off energies were typically 5% under the measured ones (in Carrier and Wei, arXiv:cond-mat/0403409), while its gaps are usually too narrow, and its spin splittings have had only one test against measurement (Sakano et al., arXiv:1205.3005)."}, "notes": ["The bands, and so the gap, were made self-consistent with spin–orbit coupling, with no atom moved.", "Coordinates of k are in the reciprocal axes of the conventional cell.", "The remaining notes are on the crystal's structure and ground state.", "r²SCAN binds trivalent Yb too weakly, by about 0.6 eV for each Yb atom beyond its usual error, and divalent YbCl₂ by 0.4, in our tests against measurement.", "r²SCAN puts ytterbium's filled 4f states too high, so the real gap may be much wider than r²SCAN's.", "The ground state's two gaps alone don't show whether spin–orbit coupling has inverted the bands.", "With spin–orbit coupling a gap in r²SCAN+rVV10 is usually too narrow, unless the bands are inverted, so it needn't be nearer the real one than the gap without."], "caution": "Some of these results are doubtful; see the notes after them.", "values": {"r²SCAN_gap_without_the_coupling_eV": 0.22, "r²SCAN_gap_with_the_coupling_eV": 0.07, "valence_top_at": "near k = (0.25, 0.25, 0)", "conduction_bottom_at": "Γ", "valence_spin_splitting_meV": 34, "conduction_spin_splitting_meV": 0, "conduction_spin_splitting_coefficient_α_eV_Å": "under 0.05"}, "structure": {"cell": {"a": 4.793, "c": 8.044}, "sites": [["Rb", "2g", 0, 0.5, 0.3657], ["Yb", "1a", 0, 0, 0], ["Mg", "1b", 0.5, 0.5, 0], ["As", "2g", 0, 0.5, 0.814]], "relaxed_in": "r²SCAN+rVV10", "starting_structure": "a calculated one from the Open Quantum Materials Database"}, "ground_state": {"method": "r²SCAN+rVV10", "program": "dft", "energy_above_hull_meV_per_atom": 5, "magnetic_order": "none"}, "notes_on_the_results": {"notes": ["In so narrow a gap the coupling may have inverted the bands, which this calculation doesn't check.", "Without the coupling, neither edge is a threefold level that lies clear of the other bands, so no split-off energy is given.", "Spins at the valence edge: the band's two branches lie 34 meV apart. The edge is a valley away from the k-points at which time reversal makes them meet, so it has no linear coefficient.", "Spins at the conduction edge: the band's two branches lie within 1 meV of each other. Near Γ they have no splitting that is linear in k, or one with a coefficient under 0.05 eV Å. The fit gives about 0.042, which is too small to be resolved here."]}, "run_times": {"this_property": ["r²SCAN single point, 2 runs (6 atoms): 13 s (192 k-points) and 16 s (75 k-points) on 4 vCPUs (Intel Xeon).", "r²SCAN single point with band energies, 2 runs (6 atoms, 128 k-points): 13 s (bands at 10 k-points) and 28 s (bands at 88 k-points) on 4 vCPUs (Intel Xeon).", "r²SCAN+SOC single point with band energies (6 atoms, 96 k-points, with a search for the band edges over many further k-points): 15 s on 16 vCPUs (AMD EPYC).", "Together these used 8.7 vCPU-minutes."]}}